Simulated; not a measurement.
{"formula": "Cs3SbSe4", "space_group": "Pnma", "property": "band gap", "method": {"name": "HSE06, without phonons or spin–orbit coupling, but for the values that name the coupling", "program": "dft", "known_error": "In our tests on 150 semiconductors to which it gave 1 to 4 eV, HSE06 missed the measured gap by 0.3 eV on average, and was up to about 1 eV too narrow in ionic ones."}, "notes": ["The change that spin–orbit coupling makes to the gap is from HSE06 made self-consistent with it."], "caution": "The crystal's structure or ground state is in some doubt; see the notes after the results.", "values": {"band_gap_eV": 2.55, "gap_type": "direct", "valence_top_at": "Γ", "conduction_bottom_at": "Γ", "least_direct_gap_eV": 2.55, "band_gap_with_spin_orbit_eV": 2.52, "least_direct_gap_with_spin_orbit_eV": 2.52}, "structure": {"cell": {"a": 10.166, "b": 11.937, "c": 10.385}, "sites": [["Cs", "4c", 0.1475, 0.25, 0.0932], ["Cs", "8d", 0.0482, 0.5408, 0.303], ["Sb", "4c", 0.2266, 0.25, 0.5245], ["Se", "4c", 0.0041, 0.25, 0.4223], ["Se", "4c", 0.1979, 0.25, 0.7617], ["Se", "8d", 0.1541, 0.5769, 0.9628]], "relaxed_in": "r²SCAN+rVV10", "starting_structure": "a calculated one from the Materials Project"}, "ground_state": {"method": "r²SCAN+rVV10", "program": "dft", "energy_above_hull_meV_per_atom": 0, "band_gap_eV": 1.94, "band_gap_with_spin_orbit_eV": 1.92, "magnetic_order": "none"}, "notes_on_the_results": {"notes": ["The remaining notes are on the crystal's structure and ground state.", "Learned potentials relaxed some other structures of this formula and put them higher, and DFT didn't calculate them, so one may still be lower."]}, "run_times": {"this_property": ["HSE06 single point with band energies (32 atoms, 4 k-points, bands at 4 k-points): 58 s on 32 vCPUs (AMD EPYC).", "HSE06 single point (32 atoms, 4 k-points): 23 s on 32 vCPUs (AMD EPYC).", "HSE06+SOC single point (32 atoms, 4 k-points): 2.1 min on 32 vCPUs (AMD EPYC).", "Together these used 1.8 vCPU-hours."]}}